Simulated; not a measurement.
{"formula": "NdPdP", "space_group": "P6_3/mmc", "property": "plasma frequency and Fermi velocity", "method": {"name": "r²SCAN", "program": "Our DFT code and BoltzTraP2 26.3.1", "known_error": "In our tests on 28 metals, its plasma frequencies missed the measured ones by 13% in the median and were mostly too high, most of all in the magnets Fe and FeSn, at 1.7 and 2.6 times the measured."}, "notes": ["BoltzTraP2 interpolated the bands from 2112 irreducible k-points. The sums over the Fermi surface are at 300 K, without spin–orbit coupling. The plasma frequency is Drude's, unscreened. All electrons are taken to have one mean free path λ, which isn't calculated. Correlations that make electrons heavier are left out.", "The remaining notes are on the crystal's structure and ground state.", "Nd is calculated as trivalent, with its 4f electrons held in the core, so their moment and levels are left out. Its PAW file is pslibrary's, regenerated with an added f projector that was set by agreement with VASP."], "structure": {"cell": {"a": 4.213, "c": 7.886}, "sites": [["Nd", "2a", 0, 0, 0], ["Pd", "2c", "1/3", "2/3", 0.25], ["P", "2d", "1/3", "2/3", 0.75]], "relaxed_in": "r²SCAN", "starting_structure": "a measured one from the Crystallography Open Database"}, "values": {"plasma_frequency_eV": 2.73, "rms_fermi_velocity_1e5_m_per_s": 4.48, "resistivity_times_mean_free_path_1e-16_ohm_m2": 34.5, "lowest_plasma_frequency_eV": 1.47, "highest_plasma_frequency_eV": 3.18, "resistivity_times_mean_free_path_along_best_axis_1e-16_ohm_m2": 26.9, "resistivity_times_mean_free_path_along_worst_axis_1e-16_ohm_m2": 79.3}, "ground_state": {"method": "r²SCAN", "program": "our DFT code", "energy_above_hull_meV_per_atom": 0, "magnetic_order_without_4f_moments": "none"}, "notes_on_the_results": {"notes": ["The plasma frequency is 3.18 eV in the ab plane and 1.47 along c, with a root mean square of 2.73. On their own k-mesh, these sums have 0.29 states per eV and atom at the Fermi level.", "The resistivity times λ is 26.9 × 10⁻¹⁶ Ω m² in the ab plane and 79.3 along c, with a harmonic mean of 34.5."]}, "run_times": {"this_property": ["Our DFT code, r²SCAN single point with band energies, 2 runs (6 atoms, 500 k-points): 11 s (bands at 64 k-points) and 15 s (bands at 150 k-points) on 4 vCPUs (AMD EPYC).", "Our DFT code, r²SCAN single point with band energies, 8 runs (6 atoms, 500 k-points): from 7 s to 14 s (both of those: bands at 320 k-points) on 16 vCPUs, summing to 79 s.", "BoltzTraP2, band interpolation and Boltzmann transport, 5 runs (6 atoms, 6 bands): from 6 s (150 irreducible k-points) to 59 s (2,112 irreducible k-points) on 4 vCPUs (AMD EPYC), summing to 96 s.", "Together these used 29 vCPU-minutes."]}}